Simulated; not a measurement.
{"formula": "FePt2O6", "space_group": "P-31m", "property": "magnetic moments under pressure", "method": {"name": "r²SCAN, from cells of slightly less and more volume with the shape and atoms relaxed, at 0 K", "program": "dft", "known_error": "In our tests of r²SCAN on three strongly magnetic metals, the net moment's fall with pressure was within 12% of the measured one in two of them, but three times too small in YFe₂, and in 29 crystals whose d ln m/d ln V was 1 or more, another meta-GGA found no magnetic order in half, and typically differed by a factor of two in the rest."}, "notes": ["The values leave out spin–orbit coupling.", "The remaining notes are on the crystal's structure and ground state.", "Without a U, r²SCAN can turn an insulating oxide or halide with moments into a metal.", "r²SCAN can give a metal moments that are too large, or that the real one lacks, and can choose the wrong order."], "caution": "The crystal's structure or ground state is in some doubt; see the notes after the results.", "values": {"log_moment_slope_with_log_volume": 0.29, "hydrostatic_bulk_modulus_GPa": 184}, "structure": {"cell": {"a": 5.107, "c": 4.249}, "sites": [["Fe", "1a", 0, 0, 0], ["Pt", "2d", "1/3", "2/3", 0.5], ["O", "6k", 0.34, 0, 0.251]], "relaxed_in": "r²SCAN", "starting_structure": "a calculated one from the Alexandria database"}, "ground_state": {"method": "r²SCAN", "program": "dft", "energy_above_hull_meV_per_atom": 101, "magnetic_order": "ferrimagnetic"}, "notes_on_the_results": {"notes": ["With 2% less and more volume (steps of 0.02 in ln V), and the shape and atoms relaxed, in the same magnetic order, the pressure changes by +3.84 and −3.52 GPa, which is a bulk modulus of 184 GPa. Each 1% of volume changes a by 0.17% and c by 0.67%.", "The integral of the spin density's size, which is 0.58 μB per atom, changes by −0.64% when squeezed and by +0.52% when stretched, so d ln m/d ln V is 0.29. The net moment changes by −0.001 and 0.000 μB per formula unit.", "The remaining notes are on the crystal's structure and ground state.", "The Fe ions lie on a symmetry axis and, by a rough count from the net moment, may have their d level partly filled. Uniform strains that split it led to no clearly lower state, but no run started from a Jahn–Teller distortion that alternates from ion to ion. So r²SCAN could have missed a gap that needs such a distortion, or an order of the orbitals or charges.", "Spin–orbit coupling takes the ground state's density of states at the Fermi level from 0.43 to 0.65 per eV per atom. So large a change may come from a sharp peak, and is then unreliable."]}, "run_times": {"this_property": ["r²SCAN relaxation in a fixed cell, 5 runs (18 atoms, 600 k-points, spin-polarised): from 22 s (2 steps) to 38 s (4 steps) on 16 vCPUs (AMD EPYC), summing to 2.4 min."]}}